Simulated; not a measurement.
{"film": "amorphous Ga–Zn oxide (Ga:Zn = 1:2)", "defect": "one added H", "method": "Plane-wave PAW DFT in VASP 6.6.1, with the potentials In_d, Ga_d_GW, Zn, O and H, at 450 eV, in a periodic amorphous cell of about 72 metal atoms, made self-consistent at the one k-point (¼, ¼, ¼). Each run begins with a rough one in PBEsol, which in a charged cell gives a BRMIX warning, as it starts from neutral atoms. Every run is a single point at a structure that r²SCAN relaxed in our DFT code, in a cell that a learned potential had quenched. A defect's structure is a minimum from a search about one site. It needn't be the lowest there, nor its charge the stable one. The cell has one defect for about 100 O, and a uniform background cancels any charge. Its O are matched to the perfect film's by the least movement, which also names any vacant site, and a distance from the defect is from the nearest of that site and its H. r²SCAN and LAK are meta-GGAs, and HSE06 is a screened hybrid. A quadrupole coupling, as NMR sees it, is C_Q = eQV_zz/h, where V_zz is the largest principal value in size of the electric field gradient at the nucleus, with the atoms at rest and no spin. η is that tensor's asymmetry, from 0 to 1, and near 1 the sign of C_Q means little. Q is 2.85783 for ²H, −25.58 for ¹⁷O, 772 for ¹¹⁵In, 107 for ⁷¹Ga and 122 for ⁶⁷Zn, in mb (Pyykkö, Mol. Phys. 116, 1328, 2018), the last good to 8%. The cores are frozen, so their polarisation is left out. The atoms described are any H, any hydroxyl's O, the nearest metal to any H on metal and, where electrons are trapped, the nearby metal or pair of metals whose spheres gain most s electrons in r²SCAN. Beside an H, those must also match the metals that hold the electrons in our DFT code. If that leaves no O or no metal, the most changed one is added, which is that within 4 Å whose 1s level the defect moves most, up or down. In, Ga and Zn count as bonded to O within 2.65, 2.35 and 2.5 Å, and to H within 2.45, 2.2 and 2.25, and H to O within 1.3.", "film's_making": "The film is modelled by 7 cubic, periodic and stoichiometric cells of 156 atoms, with no surface and no hydrogen of their own. A learned potential cooled each from a melt, at 30 K/ps from 1,900 to 700 K, at no pressure. Most compositions were cooled more slowly, but those like this one then tend to crystallise. 1 more of this film's cells was dropped for beginning to crystallise. r²SCAN relaxed the cells to zero pressure, though a cube keeps a shear stress of about 1 GPa, and aged them: it put a vacancy (neutral, and +2) or a proton at each O, or a hydride beside each metal atom, relaxed, undid that and relaxed again, and kept any form that was over 0.04 eV lower with no O–O or metal–metal bond. A wider search can still find lower ones. A sputtered or ALD film isn't made so, and its structure may differ.", "known_errors": "Against PySCF's r²SCAN with all electrons in 11 small molecules, the gradients at In, Ga and Zn were on average 10 to 12% too small with the usual potentials, and 2 to 4% with semicore ones, which free the next s and p shells. With either they were about 4% too small at O, and 3% too large at H. In four cells of amorphous InGaZnO₄, semicore potentials raised In's by 10%, Ga's by 9% and Zn's by 4%. No value here is corrected for that. In five defects' cells with the usual potentials, a cutoff of 600 eV or four k-points moved an element's in r²SCAN by under 1% on average. No larger cell was tried, and no second code has repeated a film.", "lab_check": "Against seven measured couplings of Zn, Ga and O in crystalline oxides and hydroxides, r²SCAN's median miss was 20%, which misses our bar of 15%, LAK's 20% and HSE06's 18%. r²SCAN's were 20 to 26% too small at three Ga, 43% at the one Zn, and up to 17% too large at three O. With semicore potentials, which we tried afterwards, its median miss was 18%. We found none at In or H, or in a film.", "series": "Quadrupole couplings: added H atoms in amorphous Ga–Zn oxide (Ga:Zn = 1:2)", "cell": {"name": "cell 6, site 73, from a search of the whole cell", "atoms_with_no_defect": "Ga24 Zn48 O84", "side_Å": 12.54, "film's_density_g/cm³": 5.14}, "charge": "−1", "hydrogen_is": "a hydroxyl", "atoms_within_4_Å_of_the_defect_or_described_below,_by_their_numbers_in_this_cell,_xyz_in_Å": "H 156: 0.00 0.00 0.00; O 148: 0.28 0.80 0.59; O 106: -0.48 -1.08 -0.86; Ga 17: -0.02 2.28 -0.72; Zn 45: -0.53 0.49 2.40; Zn 58: 2.13 0.20 1.34; Zn 33: -2.41 -0.88 -0.75; Zn 42: -0.14 -2.73 0.20; O 117: 1.96 -1.72 1.25; Zn 29: -0.48 -1.08 -2.72; O 91: -1.17 -1.35 2.61; O 132: -3.07 -0.02 0.87; O 73: 1.68 3.04 -0.61; O 98: 1.36 0.72 3.21; O 103: -2.22 -2.81 0.13; O 139: -0.75 3.52 0.47; Zn 44: -0.98 1.99 -2.95; Zn 38: -2.87 -1.83 1.74; O 131: 1.38 -3.53 -1.06; O 122: 3.80 0.78 0.78; Ga 3: 2.78 -2.87 0.02", "about_this_form": ["Unlike most, this form came from a search of the whole cell, and its H lies within 3.5 Å of the site.", "Its H is bonded as at charge +1, and metals nearby trap the two further electrons. Except in Ga-rich films with no In, such forms nearly always lie over their site's form at +1 in HSE06, even with the Fermi level at the conduction edge.", "The film doesn't go back once this defect is undone, so its changes include a lasting rearrangement."], "nuclei": [{"nucleus": "²H of atom 156", "is": "a hydroxyl's H", "neighbours_(and_how_many_O_each_metal_has)": "nearest O at 1.033 and 1.46 Å; its O has Ga at 1.99 Å (3 O), Zn at 2.01 Å (4 O), Zn at 2.08 Å (4 O)", "C_Q_MHz": {"r²SCAN": 0.13, "LAK": 0.125, "HSE06": 0.129}, "η": {"r²SCAN": 0.09, "LAK": 0.1, "HSE06": 0.09}}, {"nucleus": "¹⁷O of atom 148", "is": "a hydroxyl's O", "neighbours_(and_how_many_O_each_metal_has)": "Ga at 1.99 Å (3 O), Zn at 2.01 Å (4 O), Zn at 2.08 Å (4 O); H at 1.033 Å", "from_the_defect_Å": 1.03, "in_the_perfect_film": "Ga at 1.80 Å (4 O), Zn at 1.92 Å (4 O), Zn at 1.95 Å (4 O)", "moved_from_there_Å": 0.27, "in_the_perfect_film_in_r²SCAN": {"C_Q_MHz": 4.06, "η": 0.64}, "C_Q_MHz": {"r²SCAN": 2.73, "LAK": 2.68, "HSE06": 2.83}, "η": {"r²SCAN": 0.63, "LAK": 0.84, "HSE06": 0.61}}, {"nucleus": "⁷¹Ga of atom 17", "is": "a metal with a share of the trapped electrons", "neighbours": "O at 1.86, 1.87 and 1.99 Å; nearest metal Zn at 2.44 Å", "from_the_defect_Å": 2.39, "in_the_perfect_film": "O at 1.80, 1.82, 1.83 and 1.88 Å; nearest metal Zn at 3.10 Å", "moved_from_there_Å": 0.4, "s_electrons_gained_in_r²SCAN": 0.11, "in_the_perfect_film_in_r²SCAN": {"C_Q_MHz": -11.8, "η": 0.97}, "C_Q_MHz": {"r²SCAN": -26.6, "LAK": -27.6, "HSE06": -28.1}, "η": {"r²SCAN": 0.67, "LAK": 0.66, "HSE06": 0.66}}, {"nucleus": "⁶⁷Zn of atom 44", "is": "a metal with a share of the trapped electrons", "neighbours": "O at 1.96, 2.04 and 2.10 Å; nearest metal Ga at 2.44 Å", "from_the_defect_Å": 3.69, "in_the_perfect_film": "O at 1.90, 1.91, 1.92 and 2.06 Å; nearest metal Zn at 2.95 Å", "moved_from_there_Å": 0.42, "s_electrons_gained_in_r²SCAN": 0.07, "in_the_perfect_film_in_r²SCAN": {"C_Q_MHz": 19.8, "η": 0.59}, "C_Q_MHz": {"r²SCAN": -18.1, "LAK": -18.8, "HSE06": -19.5}, "η": {"r²SCAN": 0.18, "LAK": 0.18, "HSE06": 0.2}}], "other_atoms_within_4_Å": {"columns": "the atom (and its neighbours), its distance from the defect in Å, C_Q in MHz in the perfect film in r²SCAN, the same here in r²SCAN, LAK and HSE06, and η here in r²SCAN", "rows": ["O 106 (Zn3, was GaZn2) 1.46 4.45 -3.12 -2.96 -3.22 0.74", "Zn 45 (4 O) 2.50 18.7 14.9 15.2 15.4 0.03", "Zn 58 (4 O) 2.52 26.8 -23.7 -23.9 -24.9 0.97", "Zn 33 (4 O, was 3 O) 2.68 45.1 24.5 24.9 25.3 0.64", "Zn 42 (4 O, was 3 O) 2.74 48.2 30.7 31.4 30.8 0.61", "O 117 (Ga2Zn) 2.89 2.63 2.54 2.43 2.66 0.55", "Zn 29 (3 O, was 4 O) 2.96 24.5 59.2 60.1 60.0 0.18", "O 91 (GaZn2) 3.16 4.86 4.94 4.59 5.12 0.31", "O 132 (Zn4) 3.19 3.45 3.23 2.98 3.37 0.62", "O 73 (GaZn2) 3.53 4.33 4.02 3.74 4.18 0.24", "O 98 (GaZn3) 3.56 2.45 2.27 2.12 2.38 0.30", "O 103 (GaZn3, was GaZn2) 3.58 4.32 -3.06 -2.86 -3.23 0.40", "O 139 (GaZn3) 3.63 -2.03 3.41 3.17 3.56 0.47", "Zn 38 (4 O) 3.82 -10.8 -16.3 -16.6 -17.0 0.46", "O 131 (Ga2Zn2, was Ga2Zn) 3.93 4.51 2.99 2.89 3.08 0.58", "O 122 (Zn3) 3.96 4.05 4.64 4.27 4.81 0.19", "Ga 3 (4 O) 4.00 -19.5 -20.7 -20.7 -21.7 0.55"]}, "run_times": ["r²SCAN ground state, with core levels and field gradients, in VASP, 2 runs (156 to 157 atoms): 381 to 522 s each on 16 vCPUs (AMD EPYC, Intel Xeon).", "LAK ground state, with core levels and field gradients, in VASP (157 atoms): 602 s on 16 vCPUs (AMD EPYC).", "HSE06 ground state, with core levels and field gradients, in VASP (157 atoms): 2,041 s on 16 vCPUs (Intel Xeon)."]}